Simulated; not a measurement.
{"formula": "Cd12Ge17B8O58", "space_group": "P-4", "property": "relaxed structure and ground state", "method": {"name": "BEEF-vdW", "program": "VASP 6.6.1", "in_general": "The crystal is relaxed with density functional theory in VASP, a plane-wave PAW code, using BEEF-vdW, a nonlocal van der Waals functional that was trained on molecules, solids and surfaces, with spin. DFT starts from a learned potential's guess (PET-MAD or PET-OMat) where that lies near the starting structure, and from the starting structure too where the guess goes far. A few collinear magnetic orders are tried wherever a moment survives, and the relaxation keeps the starting symmetry unless such an order lowers it. All this is at 0 K, for perfectly ordered crystals, without zero-point energy, spin–orbit coupling or a Hubbard U. VASP gives the energies, forces and stresses, and our own optimiser moves the atoms and the cell, with the stress corrected for the finite cutoff."}, "structure": {"cell": {"a": 15.215, "c": 4.781}, "sites": [["Cd", "4h", 0.0116, 0.3233, 0.486], ["Cd", "4h", 0.1066, 0.8546, 0.4905], ["Cd", "4h", 0.2435, 0.6397, 0.4992], ["Ge", "1a", 0, 0, 0], ["Ge", "4h", 0.1042, 0.5147, 0.9983], ["Ge", "4h", 0.1914, 0.2829, -0.0015], ["Ge", "4h", 0.2172, 0.4231, 0.4969], ["Ge", "4h", 0.3558, 0.4636, 0.9926], ["B", "4h", 0.0267, 0.185, 0.9628], ["B", "4h", 0.1179, 0.7088, 0.9762], ["O", "2g", 0, 0.5, 0.1741], ["O", "4h", 0.0213, 0.0955, 0.8], ["O", "4h", 0.0336, 0.1782, 0.2549], ["O", "4h", 0.0504, 0.7669, 0.8495], ["O", "4h", 0.1018, 0.6196, 0.8329], ["O", "4h", 0.1057, 0.2273, 0.8168], ["O", "4h", 0.1131, 0.434, 0.7297], ["O", "4h", 0.1206, 0.7077, 0.2725], ["O", "4h", 0.1433, 0.349, 0.2653], ["O", "4h", 0.1855, 0.5205, 0.2675], ["O", "4h", 0.2044, 0.7387, 0.8388], ["O", "4h", 0.2562, 0.3281, 0.7243], ["O", "4h", 0.2818, 0.5034, 0.7272], ["O", "4h", 0.3128, 0.3947, 0.2602], ["O", "4h", 0.4, 0.5585, 0.1658]], "relaxed_in": "BEEF-vdW", "starting_structure": "a measured one from the Crystallography Open Database", "before_relaxation": {"space_group": "P-4", "cell": {"a": 14.928, "c": 4.697}, "sites": [["Cd", "4h", 0.0108, 0.3253, 0.4838], ["Cd", "4h", 0.1064, 0.8537, 0.4898], ["Cd", "4h", 0.2461, 0.6383, 0.4972], ["Ge", "1a", 0, 0, 0], ["Ge", "4h", 0.1045, 0.5136, 0.9999], ["Ge", "4h", 0.192, 0.2827, 0.0009], ["Ge", "4h", 0.2168, 0.4223, 0.4981], ["Ge", "4h", 0.3553, 0.4624, 0.9927], ["B", "4h", 0.0276, 0.1849, 0.9626], ["B", "4h", 0.118, 0.7074, 0.9736], ["O", "2g", 0, 0.5, 0.1767], ["O", "4h", 0.0213, 0.0948, 0.7983], ["O", "4h", 0.0342, 0.1784, 0.2575], ["O", "4h", 0.0495, 0.7655, 0.8474], ["O", "4h", 0.1024, 0.6172, 0.8295], ["O", "4h", 0.1074, 0.2267, 0.8151], ["O", "4h", 0.1132, 0.4326, 0.7297], ["O", "4h", 0.1213, 0.706, 0.2741], ["O", "4h", 0.1432, 0.3491, 0.2665], ["O", "4h", 0.1862, 0.5193, 0.2697], ["O", "4h", 0.2052, 0.7373, 0.8346], ["O", "4h", 0.257, 0.3288, 0.7271], ["O", "4h", 0.2814, 0.5031, 0.7265], ["O", "4h", 0.3128, 0.394, 0.2634], ["O", "4h", 0.3988, 0.5584, 0.1622]]}}, "values": {"volume_Å3_per_atom": 11.65, "density_g_per_cm3": 5.4, "formation_energy_eV_per_atom": -1.673, "band_gap_eV": 1.98, "least_direct_gap_eV": 2.13, "magnetic_order": "none"}, "measured": ["The calculation began from the structure of COD 4326212 (Xu et al., Inorganic Chemistry, 2011, doi:10.1021/ic2008254)."], "notes_on_the_results": {"notes": ["Relaxed Cd₁₂Ge₁₇B₈O₅₈: space group P-4, 95 atoms in the primitive cell, 11.65 Å³ per atom, 5.40 g/cm³", "Neighbours: Cd1 and Cd3 have 7 O at 2.29 to 2.70 Å [1 more O at 3.08 to 3.12 Å]. Cd2 has 8 O at 2.34 to 2.85 Å. Ge1, Ge2, Ge3 and Ge5 have 4 O at 1.77 to 1.81 Å [GeO₄ tetrahedron, angles 103 to 123°]. Ge4 has 6 O at 1.89 to 1.94 Å [GeO₆ octahedron, angles 84 to 95°]. B1 and B2 have 4 O at 1.40 to 1.57 Å. O1 and O15 have 2 Ge at 1.79 to 1.81 Å (125 to 126° apart). O2, O5 and O6 have 1 B at 1.53 to 1.57 Å, 1 Ge at 1.77 to 1.78 Å (B–O–Ge 117 to 126°) and 2 Cd at 2.35 to 2.70 Å. O3 and O8 have 1 B at 1.40 to 1.42 Å and 3 Cd at 2.30 to 2.49 Å. O4 has 2 B at 1.48 and 1.49 Å (134° apart) and 2 Cd at 2.34 and 2.41 Å. O7, O9, O10, O12 and O13 have 2 Ge at 1.78 to 1.94 Å (120 to 123° apart) and 1 Cd at 2.30 to 2.57 Å. O11 has 1 B at 1.54 Å, 1 Ge at 1.78 Å (B–O–Ge 124°) and 2 Cd at 2.29 and 2.85 Å. O14 has 2 Ge at 1.78 and 1.89 Å (125° apart) and 1 Cd at 2.67 Å. The shortest Cd–B distance is 3.06 Å, Ge–Ge 3.20 Å, Cd–Cd 3.25 Å and Cd–Ge 3.32 Å.", "Formation energy: −1.673 eV per atom, from hcp Cd (space group P6_3/mmc), Ge (space group Fd-3m), α-rhombohedral B (space group R-3m) and O₂ molecules.", "Magnetism: no moments survive from a start with parallel spins.", "Band gap (BEEF-vdW): 1.98 eV, indirect, from Z to Γ. The least direct gap is 2.13 eV, at Γ."]}, "run_times": {"this_calculation": ["The learned potential PET-MAD, first guess at the structure, which DFT may not use (95 atoms): 30 s on 4 vCPUs (Intel Xeon).", "VASP, BEEF-vdW single point, 2 runs (95 atoms): 13 min (4 k-points, spin-polarised, light settings) and 27 min (20 k-points) on 32 vCPUs.", "The learned potential PET-OMat, finite-difference Hessian to precondition DFT's relaxation (95 atoms): 35 s on 4 vCPUs (Intel Xeon).", "VASP, BEEF-vdW relaxation (95 atoms, 4 k-points, 3 steps): 49 min on 32 vCPUs (Intel Xeon).", "VASP, BEEF-vdW single point with band energies (95 atoms, 12 k-points, bands at 72 k-points): 2.3 h on 32 vCPUs (AMD EPYC).", "Together these used 119 vCPU-hours."]}}